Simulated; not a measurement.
{"material": "amorphous Sn₅₃In₂₈Hf₁₉ oxide", "family": "amorphous oxide semiconductors", "design": {"base": "Sn", "second": "Hf", "second_percent": 19, "third": "In", "third_percent": 28, "fourth": null, "fourth_percent": 0}, "nominal_atomic_percent": {"Hf": 6.64, "In": 9.79, "O": 65.03, "Sn": 18.53}, "method": "One cell of this glass, which learned potentials quenched from the melt and DFT then relaxed. One cell's values scatter about the glass's. Springs kept the hot anions from pairing. So fast a quench leaves more disorder than a real glass has, and the composition may really crystallise or unmix. VASP then calculated the cells in r²SCAN+rVV10 at one k-point, without spin. A cell counts as relaxed if no force is over 0.15 eV/Å. A learned potential proposes how the ions follow a strain or a field, and directions in which it slides are pinned. That can leave one cell's modulus a fifth too high. The moduli are Voigt's averages, an upper bound. Neighbours are counted within 1.32 times the cation's usual distance to its three nearest anions, and their means are over the cations. The mean bond length averages each kind of bond's median. The formation energy is from the elements' crystals and molecules, whose runs had their own cutoff and k-meshes, with no correction. The electrons' responses are plain r²SCAN's. The spectrum is of independent electrons on a finer mesh, with the empty bands raised by HSE06's shift. Tauc's line is fitted where α is 30,000 to 200,000 per cm, and no gap is given where it ends well below the cells' lowest transitions. The index is at 633 nm, from ε∞ in a finite field, with that spectrum's dispersion.", "check_against_measurements": {"summary": "Against measurements on dense films and bulk glasses of oxides and oxynitrides, this method's mean error, and its root-mean-square error in a change, were: density 1% low and 5% (45 cases); Young's modulus 18% low and 21% (29 cases); index 1% high and 3% (34 cases); dielectric constant κ 3% low and 37% (76 cases); Tauc gap 13% low and 23% (31 cases, and 1 with no value). Over amorphous materials of all sorts, they were 1% high and 2% for 50 bond lengths, and 1% high and 13% for 53 coordination numbers. No formation energy or thermal conductivity was compared.", "properties": {"density": {"bar": "met", "least_change_taken_as_resolved": "12%"}, "Young's modulus": {"bar": "missed, with an error in a change of 21% (23% among films), against a bar of 11% and 64% for predicting no change", "least_change_taken_as_resolved": "26%"}, "refractive index": {"bar": "missed, with an error in a change of 4.1% among films, against a bar of 3.5% and 19% for predicting no change", "least_change_taken_as_resolved": "7%"}, "dielectric constant κ": {"bar": "missed, with an error in a change of 37% (45% among films), against a bar of 15% and 90% for predicting no change", "least_change_taken_as_resolved": "57%"}, "mean bond length": {"bar": "missed, with an error in a change of 2.7% among films, against a bar of 2% and 22% for predicting no change", "least_change_taken_as_resolved": "4%"}, "mean coordination number": {"bar": "missed, with an error in a change of 13% (15% among films), against a bar of 10% and 69% for predicting no change", "least_change_taken_as_resolved": "17%"}}}, "atoms_in_the_cell": {"Hf": 7, "In": 10, "O": 67, "Sn": 19}, "density_g_per_cm3": 6.91, "youngs_modulus_gpa": 112.659, "mean_coordination": 5.917, "mean_bond_length_angstrom": 2.094, "formation_energy_ev_per_atom": -2.116, "bulk_modulus_gpa": 111.454, "shear_modulus_gpa": 42.304, "failures": [], "structure_from_the_learned_potential": {"cubic_cell_side_angstrom": 11.113, "positions_angstrom": {"Hf": [[10.284, 5.602, 6.762], [6.702, 2.352, 7.165], [3.897, 2.351, 9.509], [6.39, 3.564, 3.838], [2.996, 3.657, 3.433], [1.167, 0.463, 9.459], [10.237, 1.023, 6.454]], "In": [[10.393, 3.121, 9.295], [2.78, 1.511, 6.407], [0.773, 6.788, 4.124], [9.702, 11.083, 0.255], [5.898, 8.907, 7.018], [6.921, 2.127, 10.765], [4.673, 4.369, 0.865], [4.233, 6.362, 9.473], [9.494, 7.706, 0.862], [3.668, 9.801, 9.217]], "O": [[7.713, 0.224, 10.839], [1.38, 6.181, 6.228], [7.486, 2.394, 2.123], [10.22, 7.207, 5.452], [7.756, 7.502, 3.595], [8.279, 5.795, 6.57], [4.799, 8.874, 3.071], [2.857, 2.995, 7.948], [9.553, 5.204, 8.895], [10.55, 10.403, 9.566], [8.795, 5.818, 0.43], [8.591, 8.589, 10.04], [8.729, 3.222, 10.583], [1.508, 2.265, 2.865], [2.941, 10.929, 2.232], [3.304, 8.143, 10.558], [5.815, 9.717, 8.935], [2.153, 10.403, 10.729], [7.023, 4.042, 8.293], [6.255, 3.952, 5.8], [4.185, 4.255, 9.923], [10.863, 7.381, 8.092], [6.466, 8.277, 1.026], [8.571, 10.181, 4.128], [6.328, 0.008, 2.767], [3.025, 3.584, 5.442], [2.256, 8.148, 5.009], [6.193, 7.168, 5.916], [0.552, 4.495, 7.952], [8.528, 1.685, 7.311], [2.273, 1.936, 10.621], [11.017, 9.626, 1.067], [3.97, 8.276, 7.692], [0.704, 10.192, 4.044], [4.657, 6.355, 0.485], [4.31, 5.518, 7.418], [7.87, 4.673, 3.27], [0.274, 7.27, 10.97], [1.631, 9.538, 8.196], [10.455, 3.516, 2.111], [2.709, 3.985, 1.411], [2.455, 8.195, 2.097], [4.828, 4.52, 3.025], [4.61, 1.938, 3.391], [5.846, 1.82, 8.981], [6.16, 9.88, 5.206], [10.402, 4.268, 5.399], [6.408, 6.472, 9.015], [10.61, 7.69, 2.744], [6.962, 1.708, 4.793], [4.952, 10.225, 0.284], [3.06, 0.608, 8.483], [2.23, 6.371, 8.69], [8.102, 8.647, 7.145], [8.568, 9.396, 1.672], [9.838, 0.566, 2.234], [4.991, 1.406, 6.507], [4.928, 2.072, 0.438], [9.649, 1.788, 4.589], [1.371, 4.85, 3.674], [10.289, 10.25, 6.787], [0.098, 1.638, 8.135], [6.712, 4.24, 0.317], [0.43, 4.291, 10.664], [3.382, 10.943, 5.135], [0.866, 1.813, 5.609], [10.998, 1.58, 10.872]], "Sn": [[8.613, 4.089, 1.523], [1.069, 2.9, 0.904], [0.049, 3.053, 4.069], [4.422, 8.156, 1.239], [1.524, 8.735, 0.4], [6.881, 9.142, 3.038], [0.423, 5.938, 9.515], [6.284, 5.548, 7.073], [2.596, 9.681, 3.734], [6.858, 9.543, 10.621], [9.736, 9.074, 8.3], [10.258, 9.721, 3.008], [5.276, 0.473, 4.768], [8.273, 0.968, 3.382], [2.501, 4.71, 7.074], [4.613, 0.571, 1.68], [7.741, 5.171, 9.868], [2.03, 7.976, 7.083], [8.227, 7.504, 5.471]]}}, "structure_relaxed_by_dft": {"cubic_cell_side_angstrom": 11.122, "positions_angstrom": {"Hf": [[10.291, 5.612, 6.766], [6.724, 2.374, 7.169], [3.908, 2.351, 9.522], [6.383, 3.56, 3.842], [2.996, 3.657, 3.443], [1.175, 0.423, 9.441], [10.266, 1.042, 6.457]], "In": [[10.403, 3.108, 9.291], [2.786, 1.528, 6.423], [0.77, 6.804, 4.131], [9.716, 11.109, 0.258], [5.888, 8.915, 7.035], [6.941, 2.117, 10.763], [4.691, 4.368, 0.869], [4.229, 6.363, 9.479], [9.507, 7.702, 0.862], [3.685, 9.816, 9.243]], "O": [[7.726, 0.209, 10.821], [1.363, 6.186, 6.236], [7.489, 2.38, 2.119], [10.23, 7.226, 5.458], [7.743, 7.486, 3.596], [8.287, 5.834, 6.575], [4.818, 8.85, 3.075], [2.858, 3.012, 7.966], [9.56, 5.251, 8.908], [10.542, 10.412, 9.575], [8.804, 5.818, 0.433], [8.606, 8.562, 10.035], [8.748, 3.214, 10.586], [1.508, 2.266, 2.862], [2.952, 10.934, 2.254], [3.305, 8.157, 10.569], [5.828, 9.707, 8.957], [2.148, 10.423, 10.771], [7.044, 4.068, 8.294], [6.264, 3.966, 5.805], [4.205, 4.259, 9.929], [10.911, 7.411, 8.091], [6.465, 8.237, 0.999], [8.569, 10.163, 4.129], [6.329, 11.116, 2.772], [3.027, 3.593, 5.452], [2.25, 8.168, 5.05], [6.187, 7.192, 5.916], [0.539, 4.501, 7.955], [8.57, 1.734, 7.34], [2.287, 1.917, 10.627], [11.006, 9.619, 1.063], [3.946, 8.294, 7.704], [0.701, 10.188, 4.038], [4.62, 6.349, 0.496], [4.316, 5.529, 7.416], [7.857, 4.673, 3.257], [0.277, 7.273, 10.975], [1.628, 9.581, 8.239], [10.453, 3.508, 2.101], [2.729, 3.959, 1.408], [2.455, 8.203, 2.107], [4.82, 4.528, 3.041], [4.626, 1.951, 3.389], [5.867, 1.839, 8.975], [6.158, 9.906, 5.236], [10.405, 4.259, 5.409], [6.406, 6.501, 9.023], [10.596, 7.689, 2.754], [6.974, 1.712, 4.806], [4.97, 10.222, 0.304], [3.096, 0.61, 8.493], [2.223, 6.378, 8.715], [8.106, 8.681, 7.154], [8.545, 9.397, 1.653], [9.844, 0.554, 2.245], [4.996, 1.454, 6.504], [4.944, 2.06, 0.427], [9.655, 1.78, 4.592], [1.371, 4.863, 3.673], [10.307, 10.273, 6.797], [0.146, 1.637, 8.129], [6.725, 4.247, 0.305], [0.444, 4.278, 10.665], [3.385, 10.969, 5.136], [0.876, 1.816, 5.598], [11.023, 1.568, 10.864]], "Sn": [[8.608, 4.081, 1.513], [1.082, 2.883, 0.892], [0.042, 3.056, 4.056], [4.421, 8.156, 1.24], [1.521, 8.743, 0.409], [6.886, 9.13, 3.016], [0.415, 5.932, 9.53], [6.293, 5.571, 7.071], [2.6, 9.687, 3.759], [6.886, 9.528, 10.634], [9.742, 9.082, 8.301], [10.259, 9.723, 3.004], [5.28, 0.482, 4.784], [8.275, 0.959, 3.391], [2.502, 4.722, 7.082], [4.622, 0.571, 1.685], [7.743, 5.201, 9.872], [1.987, 7.988, 7.131], [8.231, 7.545, 5.474]]}}, "run_times": ["melt and quench on the learned potential PET-MAD-S 1.6 (with VASP's single points, to correct its pressure), 6 runs (100 to 103 atoms): 2,630 to 9,931 s each on 16 vCPUs (AMD EPYC, Intel Xeon).", "r²SCAN+rVV10 relaxation in VASP, 6 runs (100 to 103 atoms): 1,040 to 5,169 s each on 16 vCPUs (AMD EPYC, Intel Xeon).", "r²SCAN response to a field in VASP, 4 runs (100 to 103 atoms): 1,614 to 2,356 s each on 16 vCPUs (AMD EPYC, Intel Xeon).", "r²SCAN+rVV10 force constants in VASP, 4 runs (100 to 103 atoms): 869 to 1,215 s each on 16 vCPUs (AMD EPYC).", "r²SCAN+rVV10 elastic constants in VASP, 6 runs (100 to 103 atoms): 1,212 to 3,114 s each on 16 vCPUs (AMD EPYC).", "HSE06 levels in VASP, 4 runs (100 to 103 atoms): 270 to 408 s each on 16 vCPUs (AMD EPYC).", "r²SCAN optical spectrum in VASP, 4 runs (100 to 103 atoms): 1,431 to 2,079 s each on 16 vCPUs (AMD EPYC, Intel Xeon)."]}